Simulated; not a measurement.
{"property": "adsorption energy", "adsorbate": "WF6", "adsorbate_name": "tungsten hexafluoride", "adsorbate_formula": "F6W", "surface": "bare Pt(111)", "series": ["Adsorption of compounds of W on bare Pt(111), changing the ligands", "Adsorption of the compounds MF6 on bare Pt(111), changing the central atom M", "Adsorption of WF6 on the close-packed faces of bare metals, changing the metal"], "definition": "The energy of the slab with one adsorbate, less those of the relaxed clean slab and the free adsorbate, so that a negative one means binding. It has no zero-point, thermal or spin–orbit term.", "method": "Plane-wave PAW DFT, with a dipole correction and Gaussian smearing of 0.2 eV, extrapolated to none. r²SCAN+rVV10 relaxed the slabs at a cutoff of 570 eV with a Γ-centred 3×3 mesh. rev-vdW-DF2 and vdW-DF2 each relaxed the lowest structure and its references again, with no search of its own (so a looser form may be lower in it) and with the slab scaled to its own lattice, at 510 eV (570 for vdW-DF2). The free adsorbate is in a box, at Γ with 0.01 eV of smearing. The DFT code's cutoffs are the middle of a smooth edge, and its single points have its search for lower electronic states. The slab's runs have no spin, and that with the adsorbate was tested for a magnetic state.", "slab": "The slab was cut from the bulk crystal, with 4 atomic layers. The lowest 2 are held at the bulk's places. Its cell has 64 Pt, and one adsorbate on one side, which is 0.94 per nm².", "search": "The learned potential PET-MAD with D3 and another learned potential proposed poses from 240 starts and 48 further moves. DFT took a few steps in 10 trials, and went on to relax 3. The search was for the whole molecule, and didn't look for its reactions, whose products may lie much lower. Starts were put in contact, so a barrier may lie between the gas and a structure here.", "known_errors": "Against 16 measured energies of NH₃ and small organic molecules on Cu, Ag, Au and Pt, r²SCAN+rVV10 failed our check. It missed them by 0.22 eV on average (31% of their mean), always binding too strongly, and changes between like cases by 0.22 eV (42%). The other methods' errors in the energies were 11% in rev-vdW-DF2, 34% in vdW-DF2 and 55% in RPBE (4 cases). None of those adsorbates had F or W. Against the RPA on its own structures, on Cu, Ru, Mo and TiN, r²SCAN+rVV10 bound molecules more strongly by 0.42 eV on average (44%, in 38 cases), and atoms and radicals by 0.45 eV (12%, in 17). rev-vdW-DF2 did so by 21% and 13%. In 70 random cases, two searches that were at least as thorough as this one differed by over 0.05 eV in five (by up to 1.2 eV, or about 50%), and in a sixth only one of them found a minimum with the molecule whole. So a lower structure is missed in a few per cent or more. In 25 cases, 1.3 to 2 times the area moved the energy by 0.02 eV on average (1%), and 0.19 at most. On ten metallic faces two more held layers moved CO's and O's energies by 0.06 eV on average (2%), and by 0.13 at most.", "notes": ["The energies here count from the unsheared slab, with the crystal's own stacking."], "doubts": ["Some of these results are doubtful; see the notes after them."], "adsorption_energy_eV": {"r²SCAN+rVV10": -0.44, "rev-vdW-DF2": -0.27, "vdW-DF2": -0.33}, "agreement": "The 3 functionals agree on the sign. They span 0.17 eV, or 39% of r²SCAN+rVV10's value.", "in_r²SCAN+rVV10": {"geometry": {"about": "A bond here is a distance within 0.4 Å of the sum of two covalent radii, or 0.3 Å with H.", "binding": "No atom of it is within bonding distance of the surface, and it has no ordinary hydrogen bond.", "pair_that_comes_nearest_to_a_bond_ang": {"adsorbate F to surface Pt": 2.92}, "height_of_its_lowest_F_over_the_outermost_Pt_ang": 2.91, "its_most_changed_bonds_free_and_adsorbed_ang": {"W–F": [[1.838, 1.848], [1.838, 1.848], [1.838, 1.847], [1.838, 1.838]]}, "largest_move_in_the_slab_but_for_H_ang": {"Pt": 0.01}, "shortest_distance_to_its_periodic_images_ang": 8.5}, "parts_of_the_energy_eV": {"straining_the_slab": 0.0, "straining_the_adsorbate": 0.0, "joining_the_two_in_those_shapes": -0.44}, "rVV10's_term_within_the_whole_eV": -0.32, "bader_charges_e": {"net_on_the_adsorbate's_atoms": -0.11}, "dipole_of_the_free_adsorbate_debye": 0.0, "work_function_clean_and_covered_eV": [5.82, 5.78], "d_band_centre_of_the_clean_site_from_the_fermi_level_eV": {"Pt": -2.36}, "structure": {"about": "In Å, from the slab's nearest atom, with z along the outward normal.", "cell_ang": [[11.102, 0.0, 0.0], [-5.551, 9.615, 0.0], [0.0, 0.0, 28.0]], "adsorbate": ["W -1.34 0.83 4.00", "F -2.64 1.59 5.06", "F -0.05 0.07 2.92", "F -1.35 2.33 2.92", "F -2.65 0.08 2.93", "F -0.03 1.59 5.04", "F -1.34 -0.67 5.06"], "nearest_atoms_of_the_slab": ["Pt 0.00 0.00 0.00", "Pt -1.39 2.41 0.00", "Pt -2.79 0.00 0.00", "Pt 1.39 2.41 0.01", "Pt -1.39 -2.40 0.01", "Pt -4.17 2.41 0.01", "Pt 2.77 0.00 0.01", "Pt 0.00 4.81 0.01", "Pt 1.39 -2.40 0.01", "Pt -2.78 4.81 0.01"]}}, "as_the_other_functionals_relaxed_it": {"rev-vdW-DF2": {"lattice_longer_by_percent": 0.7, "distance_from_its_F_to_Pt_ang": 3.1}, "vdW-DF2": {"lattice_longer_by_percent": 4.9, "distance_from_its_F_to_Pt_ang": 3.11}}, "orbital_levels_from_the_vacuum_eV": {"about": "An empty level within 1.2 eV of the vacuum is left out.", "r²SCAN+rVV10": {"free_adsorbate": {"highest_filled": -11.17, "lowest_empty": -5.23}}}, "notes_on_the_results": {"doubts": ["In r²SCAN+rVV10, the DFT code gave the warning unconfirmed_nonmagnetic_state for the slab with the adsorbate."]}, "runs_below": "They are those on the slab with its adsorbate, and any that ran out of memory. The references' had like inputs, and are left out with their warnings. The first steps were stopped after six on purpose, which the DFT code can call a failure.", "run_times": ["relaxations with a learned potential, and not DFT (71 atoms): 21 s on one shared H100.", "search for poses with the learned potential PET-MAD-S 1.6.0 and D3 (71 atoms): 1,383 s on 16 vCPUs (AMD EPYC).", "r²SCAN+rVV10 first steps from several poses in the DFT code, 3 runs (71 atoms): 1,285 to 2,680 s each on 8 vCPUs (AMD EPYC).", "r²SCAN+rVV10 relaxation, 3 runs (71 atoms): 285 to 1,642 s each on 8 vCPUs (AMD EPYC).", "r²SCAN+rVV10 single point (71 atoms): 3,102 s on 16 vCPUs (AMD EPYC).", "rev-vdW-DF2 relaxation (71 atoms): 492 s on 8 vCPUs (AMD EPYC).", "rev-vdW-DF2 single point (71 atoms): 142 s on 8 vCPUs (AMD EPYC).", "vdW-DF2 relaxation (71 atoms): 595 s on 8 vCPUs (AMD EPYC).", "vdW-DF2 single point (71 atoms): 109 s on 16 vCPUs (AMD EPYC)."]}